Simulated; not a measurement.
{"formula": "MgHg2CdTe4", "space_group": "I-42m", "property": "surface energy and band edges", "of": {"face": "(0 0 1)", "termination": "half a plane of Hg, with 2 Te at 1.64 Å beneath it as cut"}, "method": {"name": "r²SCAN+rVV10 on a slab, with HSE06 for the band edges that are marked so", "program": "dft", "known_error": "In our tests on ten faces, ionisation energies were on average 0.4 eV off in HSE06 and 0.8 in r²SCAN, and up to 1.1 and 1.7 too low (MgO), and seven faces' affinities 0.3 and 0.4 eV off on average, and up to 0.9 and 1.2; the surface energy is untested."}, "notes": ["The cut leaves half of one plane on each side, and a face that ends in a whole plane can have very different values.", "The cut breaks 9.4 Hg–Te (2.83 Å) bonds per nm², for the two new faces together.", "The slab is bare and stoichiometric. A learned potential (PET-OMat) chose its cut and starting positions, from which r²SCAN+rVV10 relaxed it, with its middle held. A reconstruction may have been missed.", "The remaining notes are on the crystal's structure and ground state.", "The ground state's two gaps alone don't show whether spin–orbit coupling has inverted the bands.", "Without spin–orbit coupling, a narrow gap in r²SCAN+rVV10 of a compound of Sb, Te, Hg or Tl can be too wide as well as too narrow.", "With spin–orbit coupling a gap in r²SCAN+rVV10 is usually too narrow, unless the bands are inverted, so it needn't be nearer the real one than the gap without."], "caution": "Some of these results are doubtful; see the notes after them.", "values": {"surface_energy_J_per_m2": 0.24, "ionisation_energy_eV": 5.33, "electron_affinity_eV": 4.61, "ionisation_energy_hse06_eV": 5.53, "electron_affinity_hse06_eV": 4.42, "gap_at_face_eV": 0.72, "tensile_surface_stress_averaged_over_directions_N_per_m": 0.2, "outer_atoms_move_out_from_slab_middle_A": {"Hg": -1.45}}, "structure": {"cell": {"a": 6.513, "c": 12.954}, "sites": [["Mg", "2a", 0, 0, 0], ["Hg", "4d", 0, 0.5, 0.25], ["Cd", "2b", 0, 0, 0.5], ["Te", "8i", 0.2475, 0.2475, 0.1231]], "relaxed_in": "r²SCAN+rVV10", "starting_structure": "a calculated one from the Alexandria database", "slab": {"atoms": 24, "thickness_A": 19.4, "surface_cell": {"a": 6.51, "b": 6.51, "gamma": 90.0}}}, "ground_state": {"method": "r²SCAN+rVV10", "program": "dft", "energy_above_hull_meV_per_atom": 11, "magnetic_order": "none"}, "notes_on_the_results": {"notes": ["Relaxing moves Hg atoms by up to 1.5 Å, so the values are of a face that has rearranged, and may no longer end as it was cut.", "The values leave out spin–orbit coupling, which takes the crystal's gap from 0.72 to 0.48 eV, and can move both band edges. If it inverts the bands, the real face may have states that cross the gap."]}, "run_times": {"this_property": ["The learned potential PET-OMat, first guess at the structure, which DFT may not use (8 atoms): 7 s on 4 vCPUs (Intel Xeon).", "The learned potential PET-OMat, screening and relaxations of candidate slabs, 3 runs (at most 128 atoms): from 35 s (1 face) to 4.3 min (13 faces) on 16 vCPUs (AMD EPYC), summing to 5.5 min.", "r²SCAN+rVV10 relaxation in a fixed cell (16 atoms, 16 k-points, cell with vacuum, 6 steps): 44 s on 4 vCPUs (AMD EPYC 9R45).", "r²SCAN+rVV10 relaxation in a fixed cell, 3 runs (cell with vacuum): from 66 s (24 atoms, 16 k-points, 5 steps) to 3.0 min (64 atoms, 8 k-points, 6 steps) on 16 vCPUs (AMD EPYC), summing to 5.5 min.", "r²SCAN+rVV10 relaxation in a fixed cell, 2 runs (cell with vacuum): 5 s (24 atoms, 9 k-points, 4 steps) and 6 s (40 atoms, 8 k-points, 7 steps) on one H100 GPU.", "r²SCAN+rVV10 single point, 7 runs: from 18 s (8 atoms, 128 k-points) to 2.4 min (40 atoms, 10 k-points, cell with vacuum) on 4 vCPUs, summing to 6.0 min.", "r²SCAN+rVV10 single point, 5 runs (cell with vacuum): from 16 s (24 atoms, 25 k-points) to 2.4 min (64 atoms, 10 k-points) on 16 vCPUs (AMD EPYC), summing to 4.3 min.", "r²SCAN+rVV10 single point (40 atoms, 16 k-points, cell with vacuum): 5 s on one H100 GPU.", "r²SCAN+rVV10 single point with band energies, 3 runs (cell with vacuum): from 30 s (24 atoms, 25 k-points, bands at 16 k-points) to 3.1 min (64 atoms, 10 k-points, bands at 10 k-points) on 16 vCPUs (AMD EPYC), summing to 5.1 min.", "r²SCAN+rVV10 single point with band energies (8 atoms, 75 k-points, bands at 1 k-point): 7 s on 4 vCPUs (Intel Xeon 6975P-C).", "HSE06 single point (8 atoms, 75 k-points): 29 s on 16 vCPUs (Intel Xeon).", "HSE06 single point, 2 runs (9 k-points, cell with vacuum): 5.9 min (16 atoms) and 15 min (24 atoms) on 16 vCPUs (AMD EPYC).", "HSE06 single point (40 atoms, 3 k-points, cell with vacuum): 17 min on 32 vCPUs (AMD EPYC).", "Together these used 21 vCPU-hours and 16 s of an H100.", "These runs were for 3 cuts of its faces together."]}}